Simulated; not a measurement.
{"formula": "Mg3PdIn2", "space_group": "Cmmm", "property": "orbital make-up of the electronic states", "method": {"name": "r²SCAN, with Löwdin's projections of the states", "program": "our DFT code", "known_error": "In our tests on 61 crystals, our DFT code and VASP agreed within 0.05 eV on a centre and 1 point on a share nine times in ten, but another choice of orbitals often changes a share by 10 to 60% of itself, and typically moves a centre by 0.1 eV, or by 0.3 for an early metal's d and 0.7 for a metal's p."}, "notes": ["Our DFT code projects the states on free atoms' orbitals, made orthogonal by Löwdin's method, and our own script averages over energy, so counts and shares are approximate.", "A shell's centre is the mean energy of the middle 80% of its filled states, over all its element's atoms, and its marks are the means around their 10% and 90% points. Its count includes its share of the bonds, so a formally empty shell has one too.", "Energies are from the Fermi level, and states are counted down to −12 eV, or −17 for In 5s and In 5p. A shell may have gaps between its marks, so its centre is a mean and needn't be a level. Weight in a distant band can pull a mark far out, and the centre too.", "Densities of states are of both spins, and are converged to about 5%, except beside narrow peaks and in dips. Those at the Fermi level are averaged over about 0.1 eV, so beside a steep edge they take in its tail.", "The rest of the states lies in shells that aren't named, such as most elements' outer s, or in no orbital, as between the atoms. Most metals' empty p shells aren't projected on, so their neighbours' counts and shares take in part of that weight.", "These states are calculated without spin–orbit coupling, which would split In 5p."], "values": {"filled_shells": {"Pd 4d": {"electrons_per_atom": 9.6, "centre_eV": -3.29, "lower_mark_eV": -4.1, "upper_mark_eV": -2.2}, "In 5s": {"electrons_per_atom": 1.5, "centre_eV": -5.59, "lower_mark_eV": -8.4, "upper_mark_eV": -1.4}, "In 5p": {"electrons_per_atom": 2.9, "centre_eV": -3.0, "lower_mark_eV": -6.5, "upper_mark_eV": -0.6}}, "states_at_the_fermi_level_per_eV_per_atom": 0.29, "mean_states_per_eV_per_atom_in_ranges_from_the_fermi_level": {"−1.5 to 0 eV": 0.34, "−0.3 to 0 eV": 0.33, "0 to 0.3 eV": 0.32, "0 to 1.5 eV": 0.34}, "shares_at_the_fermi_level_percent": {"In 5p": 45, "In 5s": 12, "Pd 4d": 7, "the rest": 36}, "states_at_the_fermi_level_per_eV_per_atom_of_its_element": {"Pd 4d": 0.12, "In 5s": 0.11, "In 5p": 0.4}}, "structure": {"cell": {"a": 4.596, "b": 13.839, "c": 7.605}, "sites": [["Mg", "4k", 0, 0, 0.2368], ["Mg", "8n", 0, 0.3223, 0.2053], ["Pd", "4i", 0, 0.1531, 0], ["In", "2b", 0.5, 0, 0], ["In", "2c", 0.5, 0, 0.5], ["In", "4j", 0, 0.1686, 0.5]], "relaxed_in": "r²SCAN", "starting_structure": "a calculated one from the Alexandria database"}, "ground_state": {"method": "r²SCAN", "program": "our DFT code", "energy_above_hull_meV_per_atom": 38, "magnetic_order": "none"}, "notes_on_the_results": {"notes": ["Within 1.5 eV of the Fermi level the density of states, per eV and atom and averaged over about 0.1 eV, is highest (0.37) at +0.95 eV. Within 1.5 eV of the Fermi level it is lowest (0.29) at the Fermi level.", "The remaining notes are on the crystal's structure and ground state.", "The crystal's relaxation began in space group C2/m with 12 atoms in the primitive cell, and ended within 0.03 Å of the higher symmetry of space group Cmmm."]}, "run_times": {"this_property": ["Our DFT code, r²SCAN single point with density of states (12 atoms, 320 k-points, 2,025-point k-mesh for the density of states): 50 s on 16 vCPUs (AMD EPYC)."]}}